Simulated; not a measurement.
{"film": "amorphous In–Ga–Zn oxide (In:Ga:Zn = 1:3:2)", "defect": "an oxygen vacancy", "method": "Plane-wave PAW DFT in VASP 6.6.1, with the potentials In_d, Ga_d_GW, Zn, O and H, at 450 eV, in a periodic amorphous cell of about 72 metal atoms, made self-consistent at the one k-point (¼, ¼, ¼). Each run begins with a rough one in PBEsol, which in a charged cell gives a BRMIX warning, as it starts from neutral atoms. Every run is a single point at a structure that r²SCAN relaxed in our DFT code, in a cell that a learned potential had quenched. A defect's structure is a minimum from a search about one site. It needn't be the lowest there, nor its charge the stable one. The cell has one defect for about 100 O, and a uniform background cancels any charge. Its O are matched to the perfect film's by the least movement, which also names any vacant site, and a distance from the defect is from the nearest of that site and its H. r²SCAN and LAK are meta-GGAs, and HSE06 is a screened hybrid. A hyperfine coupling, as ESR or ENDOR sees it, is between the cell's one unpaired electron and a nucleus, with the atoms at rest, scalar relativity and no spin–orbit coupling. It has an isotropic (Fermi contact) part and a dipolar one, and its principal values include both. The core's polarisation is included for O, and left out for the metals. The nuclear g-factors are 5.586 for ¹H, −0.758 for ¹⁷O, 1.231 for ¹¹⁵In, 1.344 for ⁶⁹Ga and 0.350 for ⁶⁷Zn, from PySCF's table. An atom's spin is that within its own sphere, so the atoms' spins add up to less than one, and H's small sphere holds only about 37% of a neutral H atom's. The spread is the share of the atoms over which the spin lies, by the participation ratio of their spins' sizes. The pattern's standard deviation is that in field of all the ESR lines together, resolved splittings included, from the couplings of all the cell's In, Ga and H, taken as those isotopes, over all directions, at a g of 2 and in a much greater field. It isn't one line's width, and where one nucleus gives most of it, ESR may see separate lines. In, Ga and Zn count as bonded to O within 2.65, 2.35 and 2.5 Å, and to H within 2.45, 2.2 and 2.25, and H to O within 1.3.", "film's_making": "The film is modelled by 8 cubic, periodic and stoichiometric cells of 168 atoms, with no surface and no hydrogen of their own. A learned potential cooled each from a melt, at 10 K/ps from 1,900 to 700 K, at no pressure. r²SCAN relaxed the cells to zero pressure, though a cube keeps a shear stress of about 1 GPa, and aged them: it put a vacancy (neutral, and +2) or a proton at each O, or a hydride beside each metal atom, relaxed, undid that and relaxed again, and kept any form that was over 0.04 eV lower with no O–O or metal–metal bond. A wider search can still find lower ones. A sputtered or ALD film isn't made so, and its structure may differ.", "known_errors": "Such a form is almost never the stable one, and many sites have none. Of about 2,100, 99% lay over the mean of the two neighbouring charges in HSE06, and a neutral H atom by 1.7 to 3.2 eV. In eight small radicals in r²SCAN, each element's largest principal values were on average within 3% of those of PySCF with all electrons. In another, whose spin lies in a p orbital of O, r²SCAN's isotropic part there was 50% too large, and HSE06's 4%. At a Zn with spin in its d shell, the core's term that is left out can exceed the isotropic coupling. In six defects' cells in r²SCAN, four k-points moved the largest isotropic coupling by at most 3%, though in three the gap closed, so a larger cell, which wasn't tried, might not hold the electron so. LAK's and HSE06's values are at r²SCAN's structure, and would differ at their own. No second code has repeated a film.", "lab_check": "Against the largest principal values at ten nuclei, of interstitial Zn in ZnSe, H in CaF₂, muonium in MgO and the radicals ZnH, GaO and InO, HSE06's median miss was 5%, with eight within 30%, which passes our bars of 15% and three quarters. r²SCAN's was 5%, and LAK's 6%. But the only Ga and In among them, in GaO and InO, were 46 and 68% too small in HSE06, 30 and 44% in r²SCAN, and 10 and 12% in LAK. We found no measured coupling of a vacancy, or in a film.", "series": "Hyperfine couplings: oxygen vacancies in amorphous In–Ga–Zn oxide (In:Ga:Zn = 1:3:2)", "cell": {"name": "cell 5, site 123", "atoms_with_no_defect": "In12 Ga36 Zn24 O96", "side_Å": 12.89, "film's_density_g/cm³": 5.48}, "charge": "+1", "metals_about_the_vacant_site_in_the_perfect_film": "InGa2", "atoms_within_4_Å_of_the_defect_or_described_below,_by_their_numbers_in_this_cell,_xyz_in_Å": "the vacant site: 0.00 0.00 0.00; In 3: -1.37 -0.05 1.55; Ga 15: 0.02 -2.02 -0.54; O 127: -1.93 1.77 0.55; O 74: -0.91 -2.33 1.08; O 126: 1.63 -2.13 0.60; O 113: 1.15 -1.58 -1.95; Ga 17: 2.67 -0.60 0.58; O 142: 2.17 0.65 1.83; O 125: -1.53 -1.97 -1.57; O 165: -2.09 1.00 -2.20; O 118: 0.15 2.81 -1.54; Ga 18: -2.77 -0.59 -1.53; Ga 34: -1.63 2.60 -1.12; O 144: -0.18 0.32 3.28; O 128: 3.22 0.26 -0.94; Zn 65: 2.03 -0.03 -2.69; O 82: -3.73 -0.42 0.00; Ga 35: 1.59 -0.07 3.51; Zn 64: 0.78 -2.99 2.43; In 6: -3.05 3.33 1.39; Ga 27: -1.85 -3.83 1.76", "about_this_form": ["In r²SCAN this form's highest filled level lies over the conduction edge or within 0.6 eV of it, so in a larger cell the band may take its electrons."], "electrons": "one more than O²⁻, OH⁻, H⁻ and H₂ need", "spin's_spread": {"r²SCAN": 0.047, "LAK": 0.044, "HSE06": 0.035}, "atom_with_the_most_spin_in_its_sphere": {"r²SCAN": "In 3", "LAK": "In 3", "HSE06": "In 3"}, "nuclei,_which_are_any_H_and_the_atoms_with_the_most_spin_or_contact_density": [{"nucleus": "¹¹⁵In of atom 3", "neighbours": "O at 2.13, 2.16, 2.17 and 2.37 Å; nearest metal Ga at 3.19 Å", "from_the_defect_Å": 2.07, "in_the_perfect_film": "O at 2.08, 2.14, 2.16, 2.19 and 2.20 Å; nearest metal Ga at 2.98 Å", "moved_from_there_Å": 0.19, "spin_in_s,_p_and_d": {"r²SCAN": "0.151 0.045 0.002", "LAK": "0.159 0.048 -0.001", "HSE06": "0.184 0.046 0.004"}, "isotropic_coupling_MHz": {"r²SCAN": 4822, "LAK": 4731, "HSE06": 5333}, "principal_values_MHz": {"r²SCAN": [4773, 4777, 4915], "LAK": [4675, 4682, 4837], "HSE06": [5279, 5284, 5437]}}, {"nucleus": "¹⁷O of atom 74", "neighbours_(and_how_many_O_each_metal_has)": "Ga at 1.89 Å (4 O), Ga at 1.90 Å (4 O), Zn at 2.26 Å (5 O), In at 2.37 Å (4 O)", "from_the_defect_Å": 2.73, "in_the_perfect_film": "Ga at 1.88 Å (4 O), Ga at 1.96 Å (5 O), In at 2.20 Å (5 O), Zn at 2.37 Å (5 O)", "moved_from_there_Å": 0.19, "spin_in_s,_p_and_d": {"r²SCAN": "0.016 0.055 0.000", "LAK": "0.016 0.059 0.000", "HSE06": "0.018 0.057 0.000"}, "isotropic_coupling_MHz": {"r²SCAN": -147, "LAK": -148, "HSE06": -161}, "principal_values_MHz": {"r²SCAN": [-136, -136, -169], "LAK": [-138, -138, -169], "HSE06": [-149, -149, -185]}}, {"nucleus": "¹⁷O of atom 127", "neighbours_(and_how_many_O_each_metal_has)": "Ga at 1.89 Å (5 O), In at 2.09 Å (5 O), In at 2.16 Å (4 O)", "from_the_defect_Å": 2.68, "in_the_perfect_film": "Ga at 1.84 Å (4 O), In at 2.08 Å (5 O), In at 2.16 Å (5 O)", "moved_from_there_Å": 0.31, "spin_in_s,_p_and_d": {"r²SCAN": "0.012 0.039 0.000", "LAK": "0.011 0.044 0.000", "HSE06": "0.013 0.041 0.000"}, "isotropic_coupling_MHz": {"r²SCAN": -106, "LAK": -106, "HSE06": -115}, "principal_values_MHz": {"r²SCAN": [-98, -98, -122], "LAK": [-98, -99, -121], "HSE06": [-107, -107, -132]}}, {"nucleus": "⁶⁹Ga of atom 15", "neighbours": "O at 1.86, 1.86, 1.89 and 1.98 Å; nearest metal Ga at 2.98 Å", "from_the_defect_Å": 2.1, "in_the_perfect_film": "O at 1.89, 1.89, 1.89, 1.96 and 2.03 Å; nearest metal Ga at 3.04 Å", "moved_from_there_Å": 0.22, "spin_in_s,_p_and_d": {"r²SCAN": "0.010 0.008 0.008", "LAK": "0.009 0.006 0.008", "HSE06": "0.011 0.008 0.008"}, "isotropic_coupling_MHz": {"r²SCAN": 206, "LAK": 185, "HSE06": 203}, "principal_values_MHz": {"r²SCAN": [197, 198, 224], "LAK": [174, 174, 206], "HSE06": [194, 194, 222]}}, {"nucleus": "⁶⁹Ga of atom 27", "neighbours": "O at 1.85, 1.86, 1.88 and 1.90 Å; nearest metal Zn at 2.83 Å", "from_the_defect_Å": 4.6, "in_the_perfect_film": "O at 1.81, 1.87, 1.88 and 1.88 Å; nearest metal Zn at 2.81 Å", "moved_from_there_Å": 0.14, "spin_in_s,_p_and_d": {"r²SCAN": "0.009 0.006 0.002", "LAK": "0.008 0.006 0.002", "HSE06": "0.008 0.007 0.002"}, "isotropic_coupling_MHz": {"r²SCAN": 172, "LAK": 162, "HSE06": 158}, "principal_values_MHz": {"r²SCAN": [167, 168, 181], "LAK": [156, 157, 172], "HSE06": [152, 153, 168]}}, {"nucleus": "¹¹⁵In of atom 6", "neighbours": "O at 2.10, 2.10, 2.10, 2.15 and 2.27 Å; nearest metal Ga at 2.98 Å", "from_the_defect_Å": 4.73, "in_the_perfect_film": "O at 2.08, 2.11, 2.15, 2.19 and 2.30 Å; nearest metal Zn at 3.10 Å", "moved_from_there_Å": 0.19, "spin_in_s,_p_and_d": {"r²SCAN": "0.009 0.003 0.001", "LAK": "0.009 0.003 0.000", "HSE06": "0.009 0.003 0.001"}, "isotropic_coupling_MHz": {"r²SCAN": 292, "LAK": 254, "HSE06": 262}, "principal_values_MHz": {"r²SCAN": [288, 289, 299], "LAK": [250, 251, 262], "HSE06": [258, 258, 271]}}], "ESR_pattern's_standard_deviation_mT": {"whole": {"r²SCAN": 495.9, "LAK": 486.4, "HSE06": 548.1}, "without_the_nucleus_that_adds_most": {"r²SCAN": 33.1, "LAK": 28.8, "HSE06": 29.4}}, "run_times": ["r²SCAN single point with spin, and hyperfine couplings, in VASP (167 atoms): 1,576 s on 16 vCPUs (Intel Xeon).", "LAK single point with spin, and hyperfine couplings, in VASP (167 atoms): 1,780 s on 16 vCPUs (AMD EPYC).", "HSE06 single point with spin, and hyperfine couplings, in VASP (167 atoms): 2,476 s on 32 vCPUs (Intel Xeon)."]}